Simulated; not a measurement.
{"formula": "La3SnTe2", "space_group": "Immm", "property": "optical response and colour of a metal", "method": {"name": "r²SCAN+rVV10", "program": "dft", "known_error": "In our tests on 21 metals, its reflectance near 633 nm missed the measured one by 4 percentage points in the median, but by 19 to 28 in copper, TiN and AuAl₂, and in an earlier test by 38 in VN."}, "notes": ["The spectrum is that of independent particles, without local fields or spin–orbit coupling. The free electrons' damping isn't calculated, but taken as 0.1 eV. The transitions between bands are smeared by 0.1 eV, and their lifetimes, which would smooth peaks and dips, are left out.", "A reflectance is a flat surface's at normal incidence, and the colour is that of its mirror reflection in daylight. They and ε are means over polarisations. The film is free-standing and has that mean ε, and the sunlight is AM1.5G. The sphere is far smaller than the wavelength, and a value for a range is a mean over photon energy.", "r²SCAN+rVV10 misplaces the f levels of La, so the transitions from or to them are unreliable.", "The lowest plasmon is taken as the first energy at which ε₁ rises through zero with an ε₂ under 2, or under 5 if that zero is sharp. The strongest peak of energy loss can lie far higher."], "values": {"unscreened_plasma_energy_of_free_electrons_eV": 3.23, "least_unscreened_plasma_energy_over_polarisations_eV": 3.09, "polarisation_of_plasmon_and_onset": "none, as they are those of the mean ε", "lowest_plasmon_eV": 0.86, "interband_onset_eV": null, "width_of_clear_window_above_plasmon_eV": 0.0, "reflectance_percent": {"450 nm": 31, "550 nm": 36, "633 nm": 35, "650 nm": 35}, "permittivity_at_633_nm": {"ε1": 6.2, "ε2": 9.6}, "interband_ε2": {"0.5 eV": 4.2, "0.75 eV": 1.4, "1 eV": 4.4, "1.25 eV": 7.6, "1.5 eV": 8.9, "2 eV": 9.5, "3 eV": 7.0, "5 eV": 8.6}, "colour_CIELAB": {"L*": 66, "a*": -2, "b*": 5, "C*": 6}, "sunlight_absorbed_by_an_opaque_piece_percent": 63, "daylight_through_a_10_nm_film_percent": 42, "width_of_hyperbolic_range_eV": 0.0, "absorption_of_a_small_sphere_in_water_um2_per_um3": {"400 to 700 nm": 16, "700 to 1350 nm": 7.0}, "mean_interband_ε2_from_800_to_2500_nm": 5.0}, "structure": {"cell": {"a": 4.619, "b": 6.492, "c": 13.804}, "sites": [["La", "2a", 0, 0, 0], ["La", "4i", 0, 0, 0.3389], ["Sn", "2d", 0.5, 0, 0.5], ["Te", "4j", 0.5, 0, 0.168]], "relaxed_in": "r²SCAN+rVV10", "starting_structure": "a calculated one from the Alexandria database"}, "ground_state": {"method": "r²SCAN+rVV10", "program": "dft", "energy_above_hull_meV_per_atom": 0, "magnetic_order": "none"}, "notes_on_the_results": {"notes": ["The free electrons' plasma energy is 3.23 eV (3.1 along a, 3.4 along b and 3.2 along c). With the transitions between bands, the lowest plasmon lies at 0.86 eV, where the mean ε₁ rises through zero and ε₂, with the free electrons' part, is 3.8. With such a loss a zero counts only if its width is under a fifth of its energy, and this one's width is 0.16 eV, which depends on the assumed damping. By axis, the lowest plasmons are: none under 8 eV (a zero at 0.86 eV is too damped) along a, 0.83 eV along b and 0.89 eV along c.", "Up to 8 eV, the mean ε₂ of the transitions between bands has local peaks of 9.6 at 2.1 eV, 11 at 4.5 eV and 7.5 at 6.5 eV. It is already over 1 at 0.3 eV, the lowest energy that is looked at, so no onset is given. It is over 1 at the plasmon, so no clear window, in which it would stay under 1, opens there.", "At 633 nm, depending on the polarisation, it reflects 32% along a, 36% along b and 37% along c, a contrast of 5 points.", "Between 0.5 and 5 eV, a small sphere of it in water absorbs with its most prominent peak at 0.79 eV, where its cross-section for each volume is 21 μm² per μm³ and ε is −3.2 + 3.9i for the polarisation that absorbs most. By 5 eV that cross-section has risen further, to 54. The sphere's plasmon needs ε₁ near −3.5 and a small ε₂.", "From 5.92 eV to 6.46 eV, ε₁ is negative for one polarisation and positive for another, and that is the widest of several such stretches. But to count as hyperbolic it has to be larger in size than ε₂ in both, and no such range is 0.05 eV wide. Within that stretch it comes nearest at 6.39 eV, where ε is −0.58 + 6.7i along a, −0.51 + 7.5i along b and 0.65 + 7.4i along c."]}, "run_times": {"this_property": ["r²SCAN+rVV10 single point with independent-particle optics (6 atoms, 320 k-points, 160-point k-mesh for the optics, 134 bands, k·p interpolation between the k-points): 2.0 min on 4 vCPUs (AMD EPYC)."]}}